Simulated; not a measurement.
{"material": "amorphous Si₆₂Li₂₁Al₁₇ oxide", "family": "silicate glasses and oxynitrides", "design": {"base": "Si", "second": "Li", "second_percent": 21, "third": "Al", "third_percent": 17, "fourth": null, "fourth_percent": 0, "nitrogen": 0}, "nominal_atomic_percent": {"Al": 6.54, "Li": 8.08, "O": 61.54, "Si": 23.85}, "method": "One cell of this glass, which learned potentials quenched from the melt and DFT then relaxed. One cell's values scatter about the glass's. Springs kept the hot anions from pairing. So fast a quench leaves more disorder than a real glass has, and the composition may really crystallise or unmix. VASP then calculated the cells in r²SCAN+rVV10 at one k-point, without spin. A cell counts as relaxed if no force is over 0.15 eV/Å. A learned potential proposes how the ions follow a strain or a field, and directions in which it slides are pinned. That can leave one cell's modulus a fifth too high. The moduli are Voigt's averages, an upper bound. Neighbours are counted within 1.32 times the cation's usual distance to its three nearest anions, and their means are over the cations. The mean bond length averages each kind of bond's median. The formation energy is from the elements' crystals and molecules, whose runs had their own cutoff and k-meshes, with no correction. The electrons' responses are plain r²SCAN's. The spectrum is of independent electrons on a finer mesh, with the empty bands raised by HSE06's shift. Tauc's line is fitted where α is 30,000 to 200,000 per cm, and no gap is given where it ends well below the cells' lowest transitions. The index is at 633 nm, from ε∞ in a finite field, with that spectrum's dispersion.", "check_against_measurements": {"summary": "Against measurements on dense films and bulk glasses of oxides and oxynitrides, this method's mean error, and its root-mean-square error in a change, were: density 1% low and 5% (45 cases); Young's modulus 18% low and 21% (29 cases); index 1% high and 3% (34 cases); dielectric constant κ 3% low and 37% (76 cases); Tauc gap 13% low and 23% (31 cases, and 1 with no value). Over amorphous materials of all sorts, they were 1% high and 2% for 50 bond lengths, and 1% high and 13% for 53 coordination numbers. No formation energy or thermal conductivity was compared.", "properties": {"density": {"bar": "met", "least_change_taken_as_resolved": "12%"}, "Young's modulus": {"bar": "missed, with an error in a change of 21% (23% among films), against a bar of 11% and 64% for predicting no change", "least_change_taken_as_resolved": "26%"}, "refractive index": {"bar": "missed, with an error in a change of 4.1% among films, against a bar of 3.5% and 19% for predicting no change", "least_change_taken_as_resolved": "7%"}, "dielectric constant κ": {"bar": "missed, with an error in a change of 37% (45% among films), against a bar of 15% and 90% for predicting no change", "least_change_taken_as_resolved": "45%"}, "Tauc gap": {"bar": "missed, with an error in a change of 23%, against a bar of 9% and 39% for predicting no change", "least_change_taken_as_resolved": "26%"}, "mean bond length": {"bar": "missed, with an error in a change of 2.7% among films, against a bar of 2% and 22% for predicting no change", "least_change_taken_as_resolved": "4%"}, "mean coordination number": {"bar": "missed, with an error in a change of 13% (15% among films), against a bar of 10% and 69% for predicting no change", "least_change_taken_as_resolved": "17%"}}}, "atoms_in_the_cell": {"Al": 6, "Li": 8, "O": 61, "Si": 24}, "density_g_per_cm3": 2.269, "youngs_modulus_gpa": 65.529, "mean_coordination": 3.895, "mean_bond_length_angstrom": 1.703, "formation_energy_ev_per_atom": -2.932, "static_dielectric_constant": 4.778, "refractive_index": 1.492, "tauc_gap_ev": 6.974, "bulk_modulus_gpa": 32.198, "shear_modulus_gpa": 28.226, "electronic_dielectric_constant": 2.202, "hse06_gap_between_levels_at_gamma_ev": 6.214, "failures": [], "structure_from_the_learned_potential": {"cubic_cell_side_angstrom": 11.143, "positions_angstrom": {"Al": [[4.676, 8.816, 1.684], [1.037, 9.133, 1.215], [6.005, 0.133, 0.558], [8.827, 6.002, 7.764], [2.607, 6.633, 1.864], [8.013, 3.605, 5.759]], "Li": [[0.311, 1.127, 0.797], [5.335, 2.748, 10.563], [0.697, 3.69, 6.512], [11.053, 10.273, 9.769], [4.367, 6.702, 10.391], [1.589, 5.419, 4.041], [10.153, 1.748, 8.678], [1.789, 1.6, 7.224]], "O": [[3.535, 11.131, 8.171], [2.969, 8.657, 7.108], [4.84, 3.651, 2.787], [0.36, 5.051, 5.343], [9.097, 2.212, 1.202], [7.237, 3.156, 7.262], [6.634, 8.525, 9.653], [8.589, 2.36, 9.733], [2.297, 10.709, 3.647], [6.513, 4.024, 9.53], [7.669, 0.345, 0.022], [8.359, 7.898, 0.35], [0.108, 9.444, 8.15], [9.292, 2.605, 5.167], [5.574, 1.763, 1.145], [2.396, 3.307, 7.03], [3.147, 5.823, 0.4], [0.51, 9.316, 4.988], [10.167, 7.141, 4.429], [5.876, 5.876, 3.659], [0.178, 0.88, 4.65], [7.153, 10.424, 5.403], [4.786, 4.423, 7.517], [10.354, 6.856, 7.072], [5.061, 0.068, 10.241], [6.343, 9.592, 1.073], [4.7, 7.175, 8.421], [10.119, 4.437, 1.967], [11.071, 2.04, 7.068], [11.123, 8.739, 2.516], [3.653, 3.271, 0.397], [4.517, 10.389, 5.857], [6.152, 0.076, 7.735], [7.498, 4.07, 2.492], [10.325, 0.709, 10.517], [10.501, 6.288, 0.093], [10.996, 8.824, 11.044], [4.863, 8.274, 3.313], [3.08, 1.667, 2.308], [5.449, 7.478, 0.57], [2.879, 4.413, 9.379], [7.221, 6.528, 7.965], [2.702, 5.976, 7.299], [9.225, 9.564, 4.225], [6.583, 3.642, 4.819], [9.501, 7.67, 9.156], [2.671, 8.324, 1.387], [9.148, 4.7, 8.81], [4.472, 7.006, 5.654], [3.26, 6.227, 3.435], [1.019, 5.986, 2.173], [9.412, 0.215, 6.279], [1.548, 10.859, 1.188], [6.139, 8.727, 7.053], [1.063, 4.202, 0.248], [5.054, 2.167, 8.695], [8.881, 5.247, 6.037], [4.192, 10.546, 1.703], [8.929, 8.914, 6.821], [1.99, 11.032, 6.218], [8.285, 4.48, 0.126]], "Si": [[8.9, 1.299, 10.973], [5.919, 3.441, 8.091], [6.196, 4.306, 3.445], [4.642, 6.869, 4.034], [1.198, 10.775, 4.82], [4.31, 2.559, 1.74], [0.078, 5.247, 1.106], [8.146, 3.928, 9.768], [6.789, 8.326, 0.121], [8.715, 3.769, 1.51], [3.237, 10.225, 6.849], [6.256, 7.731, 8.296], [9.839, 7.701, 10.787], [10.546, 8.653, 3.975], [3.717, 7.209, 7.064], [3.157, 4.458, 7.757], [10.303, 6.017, 5.572], [10.269, 1.503, 5.788], [2.806, 0.063, 2.193], [6.0, 10.212, 6.476], [4.974, 0.534, 8.748], [8.705, 10.059, 5.672], [10.159, 8.415, 7.79], [2.634, 4.416, 10.956]]}}, "structure_relaxed_by_dft": {"cubic_cell_side_angstrom": 11.097, "positions_angstrom": {"Al": [[4.681, 8.783, 1.698], [1.064, 9.097, 1.179], [5.958, 0.119, 0.587], [8.83, 6.015, 7.759], [2.624, 6.605, 1.843], [7.982, 3.61, 5.754]], "Li": [[0.299, 1.128, 0.809], [5.347, 2.761, 10.547], [0.692, 3.679, 6.463], [11.046, 10.247, 9.713], [4.358, 6.691, 10.35], [1.615, 5.382, 4.002], [10.078, 1.723, 8.628], [1.773, 1.579, 7.192]], "O": [[3.486, 0.018, 8.143], [2.925, 8.616, 7.124], [4.818, 3.669, 2.793], [0.372, 5.044, 5.292], [9.049, 2.192, 1.22], [7.238, 3.141, 7.267], [6.619, 8.48, 9.627], [8.545, 2.368, 9.709], [2.289, 10.63, 3.626], [6.485, 4.053, 9.508], [7.61, 0.337, 0.005], [8.363, 7.854, 0.346], [0.118, 9.446, 8.073], [9.247, 2.623, 5.103], [5.565, 1.761, 1.162], [2.402, 3.27, 6.937], [3.116, 5.797, 0.364], [0.475, 9.255, 4.949], [10.073, 7.103, 4.361], [5.883, 5.885, 3.681], [0.163, 0.872, 4.586], [7.079, 10.377, 5.347], [4.768, 4.409, 7.488], [10.34, 6.855, 7.0], [5.012, 0.038, 10.221], [6.345, 9.54, 1.094], [4.677, 7.138, 8.411], [10.084, 4.421, 1.99], [11.007, 2.03, 7.017], [11.081, 8.703, 2.46], [3.648, 3.253, 0.406], [4.458, 10.328, 5.834], [6.1, 0.064, 7.707], [7.483, 4.053, 2.548], [10.278, 0.704, 10.472], [10.479, 6.233, 0.066], [10.998, 8.768, 10.953], [4.857, 8.276, 3.34], [3.076, 1.666, 2.335], [5.448, 7.421, 0.604], [2.83, 4.314, 9.323], [7.202, 6.488, 7.927], [2.663, 5.94, 7.303], [9.157, 9.532, 4.146], [6.519, 3.635, 4.857], [9.484, 7.623, 9.079], [2.696, 8.298, 1.373], [9.143, 4.709, 8.804], [4.435, 6.975, 5.66], [3.274, 6.208, 3.411], [1.036, 5.966, 2.159], [9.337, 0.225, 6.202], [1.564, 10.824, 1.163], [6.109, 8.681, 7.024], [1.053, 4.141, 0.267], [5.049, 2.166, 8.696], [8.851, 5.231, 6.03], [4.208, 10.516, 1.701], [8.883, 8.883, 6.755], [1.942, 10.976, 6.19], [8.237, 4.469, 0.165]], "Si": [[8.847, 1.288, 10.936], [5.906, 3.439, 8.073], [6.168, 4.306, 3.474], [4.635, 6.863, 4.044], [1.172, 10.713, 4.782], [4.304, 2.56, 1.757], [0.086, 5.212, 1.11], [8.12, 3.94, 9.748], [6.785, 8.275, 0.142], [8.677, 3.75, 1.542], [3.186, 10.182, 6.837], [6.236, 7.689, 8.268], [9.83, 7.652, 10.718], [10.473, 8.609, 3.908], [3.679, 7.171, 7.069], [3.136, 4.412, 7.71], [10.255, 5.996, 5.518], [10.21, 1.506, 5.722], [2.81, 0.064, 2.187], [5.946, 10.161, 6.441], [4.937, 0.534, 8.734], [8.636, 10.019, 5.598], [10.131, 8.405, 7.713], [2.617, 4.372, 10.9]]}}, "run_times": ["melt and quench on the learned potential PET-MAD-S 1.6 (with VASP's single points, to correct its pressure), 6 runs (99 to 103 atoms): 5,645 to 6,106 s each on 4 vCPUs (AMD EPYC).", "r²SCAN+rVV10 relaxation in VASP, 6 runs (99 to 103 atoms): 435 to 949 s each on 16 vCPUs (AMD EPYC, Intel Xeon).", "r²SCAN response to a field in VASP, 4 runs (99 to 103 atoms): 671 to 2,001 s each on 16 vCPUs (AMD EPYC, Intel Xeon).", "r²SCAN response to a field in VASP (again, by damped steps, as the Born charges had missed their sum rule), 3 runs (99 to 100 atoms): 1,915 to 2,756 s each on 16 vCPUs (AMD EPYC).", "r²SCAN+rVV10 force constants in VASP, 4 runs (99 to 103 atoms): 510 to 684 s each on 16 vCPUs (AMD EPYC, Intel Xeon).", "r²SCAN+rVV10 elastic constants in VASP, 6 runs (99 to 103 atoms): 765 to 1,120 s each on 16 vCPUs (AMD EPYC, Intel Xeon).", "HSE06 levels in VASP, 4 runs (99 to 103 atoms): 94 to 176 s each on 16 vCPUs (AMD EPYC, Intel Xeon).", "r²SCAN optical spectrum in VASP, 4 runs (99 to 103 atoms): 354 to 713 s each on 16 vCPUs (AMD EPYC)."]}